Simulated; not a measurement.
{"formula": "VAgAu6", "space_group": "P4/mmm", "property": "electric field gradients and quadrupole couplings", "method": {"name": "r²SCAN", "program": "dft", "known_error": "These runs use the DFT code's usual PAW data, as the ground state did."}, "notes": ["The gradients are for atoms at rest. Vzz is the tensor's principal value of largest size. A coupling is the size of eQVzz/h, for the isotope's tabulated quadrupole moment Q (Stone, IAEA, INDC(NDS)-0833, 2021). A site's number counts its element's sites in the structure's order.", "Spin–orbit coupling is left out, which can move the gradients at and beside Au. In our tests it moved some heavy elements' by next to nothing, and Bi's in Bi₂Se₃ by over half.", "The gradients are those of the magnetic state, whose order, uneven filling of the orbitals or slight distortion can give a site a gradient or an asymmetry that the structure's symmetry forbids. Where it makes a site's atoms differ, the largest is given. An NQR line leaves out the hyperfine field of that order, which would split it.", "The remaining notes are on the crystal's structure and ground state.", "r²SCAN can give a metal moments that are too large, or that the real one lacks, and can choose the wrong order."], "caution": "Some of these results are doubtful; see the notes after them.", "structure": {"cell": {"a": 4.099, "c": 8.218}, "sites": [["V", "1a", 0, 0, 0], ["Ag", "1b", 0, 0, 0.5], ["Au", "1c", 0.5, 0.5, 0], ["Au", "1d", 0.5, 0.5, 0.5], ["Au", "4i", 0, 0.5, 0.2446]], "relaxed_in": "r²SCAN", "starting_structure": "a calculated one from the Alexandria database"}, "values": {"sites": {"V": {"Vzz_1e21_V_per_m2": 2.13, "asymmetry": 0.0, "isotope": "51V", "quadrupole_coupling_size_MHz": 2.68, "highest_NQR_line_MHz": 0.575}, "Ag": {"Vzz_1e21_V_per_m2": 0.83, "asymmetry": 0.0}, "Au1": {"Vzz_1e21_V_per_m2": -2.89, "asymmetry": 0.0, "Vzz_axis": "along c", "isotope": "197Au", "quadrupole_coupling_size_MHz": 38.3, "highest_NQR_line_MHz": 19.1}, "Au2": {"Vzz_1e21_V_per_m2": -2.0, "asymmetry": 0.0, "Vzz_axis": "along c", "isotope": "197Au", "quadrupole_coupling_size_MHz": 26.5, "highest_NQR_line_MHz": 13.2}, "Au3": {"Vzz_1e21_V_per_m2": -4.71, "asymmetry": 0.64, "Vzz_axis": "at right angles to c", "isotope": "197Au", "quadrupole_coupling_size_MHz": 62.3, "highest_NQR_line_MHz": 33.2}}}, "ground_state": {"method": "r²SCAN", "program": "dft", "energy_above_hull_meV_per_atom": 54, "magnetic_order": "antiferromagnetic"}, "notes_on_the_results": {"notes": ["By Löwdin's projections in the DFT code, Au1's d orbitals hold 9.71 electrons, and dxy + dx²−y² − (dxz + dyz)/2 − dz² is −0.01, with z along the axis of Vzz; Au2's d orbitals hold 9.79 electrons, and dxy + dx²−y² − (dxz + dyz)/2 − dz² is +0.01, with z along the axis of Vzz; Au3's d orbitals hold 9.74 electrons, and dxy + dx²−y² − (dxz + dyz)/2 − dz² is −0.01, with z along the axis of Vzz. These counts move charge from anions to cations, so they compare only between sites with like neighbours, and to about 0.03 electron. A positive imbalance makes Vzz more positive, but uneven p orbitals, which aren't counted, often outweigh it.", "The gradient at Au1, Au2 and Au3 is less sure than the known error says. Those of linear gold(I) were 11 to 38% too small, and those of square-planar gold(III) up to 1.9 mm/s off, most of all where the measured one is near zero.", "At V and Ag, a coarser mesh of k-points may change the gradient by up to a quarter, or by 0.04 × 10²¹ V/m² where it is small."]}, "run_times": {"this_property": ["r²SCAN single point with electric field gradients (16 atoms, 800 k-points, spin-polarised): 3.0 min on 16 vCPUs (Intel Xeon).", "r²SCAN single point with electric field gradients on a coarser k-mesh as a check (16 atoms, 392 k-points, spin-polarised): 6.1 min on 4 vCPUs (Intel Xeon).", "r²SCAN single point (16 atoms, 392 k-points, spin-polarised): 6.1 min on 16 vCPUs (AMD EPYC).", "Together these used 2.8 vCPU-hours."]}}